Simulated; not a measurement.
{"formula": "BeSiN2", "space_group": "Pna2_1", "property": "point defect", "of": {"defect": "interstitial Si"}, "method": {"name": "r²SCAN supercell at one k-point, searched from several starting structures in PBEsol, corrected for its size, and set against HSE06's band edges", "program": "VASP 6.6.1, with our DFT code for the band edges and the permittivity, and pydefect 0.10.1 for the correction", "known_error": "This sort of defect wasn't checked systematically, but donors' levels deeper than 0.1 eV were 0.4 eV from measured ones on average, and anion vacancies' 0.6 eV; formation energies were 0.5 eV off for Schottky and Frenkel pairs, nearly all in halides, and a like calculation of neutral oxygen vacancies was 0.8 eV off."}, "notes": ["Charges from +4 to −2 were calculated, in a supercell of 128 atoms whose images lie 11.0 Å apart. There, at one mean-value k-point, away from Γ, VASP relaxed 26 defect structures with PBEsol, and then, with r²SCAN, the best at each charge that the defect held. A relaxation stops, often at its first step in the second functional, once it is predicted to gain under 4 meV more in the first or 8 meV in the second, and that gain is counted. One that runs out of steps may have up to 50 meV left. The size correction (after Kumagai and Oba) uses a static permittivity of 8.0 to 9.1 by axis.", "The remaining notes are on the crystal's structure and ground state.", "The gap in r²SCAN is typically 20 to 30% too narrow, by our tests."], "caution": "Some of these results are doubtful; see the notes after them.", "structure": {"cell": {"a": 4.971, "b": 5.741, "c": 4.673}, "sites": [["Be", "4a", 0.083, 0.1253, 0], ["Si", "4a", 0.0851, 0.6251, -0.0003], ["N", "4a", 0.0847, 0.1281, 0.3795], ["N", "4a", 0.0791, 0.6221, 0.374]], "relaxed_in": "r²SCAN", "starting_structure": "a measured one from the Crystallography Open Database"}, "values": {"host_band_gap_eV": 6.5, "stable_charges": [4, 2, 0, -1, -2], "further_charges_may_be_stable": true, "transition_levels": [{"charges": "+4/+2", "above_valence_band_eV": 2.75, "below_conduction_band_eV": 3.75}, {"charges": "+2/0", "above_valence_band_eV": 4.18, "below_conduction_band_eV": 2.33}, {"charges": "0/-1", "above_valence_band_eV": 5.36, "below_conduction_band_eV": 1.14}, {"charges": "-1/-2", "above_valence_band_eV": 5.71, "below_conduction_band_eV": 0.8}], "formation_energy_with_fermi_level_at_valence_band_top_eV": {"+4": -2.27, "+3": 0.51, "+2": 3.23, "+1": 7.89, "0": 11.58, "-1": 16.94, "-2": 22.65}, "formation_energy_with_fermi_level_in_mid_gap_eV": 9.73, "growth_for_these_energies": {"favours_the_defect": "most", "chemical_potentials_from_elements_at_0_K_eV": {"Si": 0.0}, "in_equilibrium_with": ["elemental Si"]}, "opposite_growth": {"chemical_potentials_from_elements_at_0_K_eV": {"Si": -2.19}, "in_equilibrium_with": ["N₂ gas at 1000 K and 1 bar", "solid Be₃N₂ from the Materials Project"], "adds_to_formation_energy_eV": 2.19}, "unpaired_electrons": {"+4": 0, "+2": 0, "0": 0, "-1": 1, "-2": 0}, "capture_of_a_carrier": {"charge_before": 0, "captures": "hole", "zero_phonon_line_eV": 3.69, "relaxation_energy_eV": 1.28, "mean_phonon_energy_meV": 76, "huang_rhys_factor": null, "classical_barrier_to_nonradiative_capture_eV": 1.14, "emission_peak_if_radiative_eV": 2.41, "emission_width_at_300_K_eV": 0.77}}, "ground_state": {"method": "r²SCAN", "program": "our DFT code", "energy_above_hull_meV_per_atom": 0, "magnetic_order": "none"}, "notes_on_the_results": {"notes": ["Aligned by the mean electrostatic potential, HSE06's valence-band top lies 0.68 eV below r²SCAN's, and its conduction-band bottom 0.02 eV above r²SCAN's, whose gap is 5.80 eV with the supercell's settings. Unless it is said below, a deep level stays put while those edges move, so its depth changes by that edge's shift.", "The level (+4/+2) takes more than one electron at once, but there the charge +3 lies 0.03 eV higher, so near that a negative U isn't shown. The level (+2/0) takes more than one electron at once (negative U), and there the charge +1 lies 0.48 eV higher.", "At a charge of +2, it has 3 N at 1.70 to 1.79 Å and 1 Be at 2.04 Å, and one Be atom has moved 1.3 Å away from it. At a charge of +4, it has 5 N at 1.70 to 1.98 Å, and one Be atom has moved 1.0 Å away from it. At a charge of 0, it has 2 N at 1.66 to 1.83 Å, and one N atom has moved 0.8 Å off its site. At a charge of −1, with one unpaired electron and 61% of the atoms' spin on one Be, one N and one Si, it has 2 N at 1.73 to 1.83 Å, 1 Be at 2.06 Å and 1 Si at 2.08 Å, and one N atom has moved 0.7 Å off its site. At a charge of −2, it has 1 N at 1.64 Å, and one N atom has moved 1.4 Å away from it.", "At a charge of 0 the defect can capture a hole from the valence-band top, which frees 3.69 eV. The atoms then move, by 8.6 amu^½ Å in mass-weighted distance, and give 1.28 eV to phonons, so the emission peaks at 2.41 eV. Of that relaxation, 0.25 eV is the correction for the cell's size, mostly for the ions' polarisation beyond it. The motion and its forces are only those within the cell. By the forces that set off that motion, the phonons' mean energy is 76 meV, and so the Huang–Rhys factor is 17. That makes the band 0.73 eV wide at half its height in the cold, and 0.77 eV at 300 K. The two states' parabolas cross 1.1 eV up, which is the classical barrier to capture without light. Any error in HSE06's gap passes into these energies. This capture is at the level (+1/0), 3.69 eV above the valence-band top and 2.81 eV below the conduction-band bottom. That isn't among the levels above, since the state at a charge of +1 misses being stable by 0.48 eV where it comes nearest. In that state, with one unpaired electron and 59% of the atoms' spin on two Si, one Be and one N, it has 3 N at 1.75 to 1.87 Å and 1 Be at 2.05 Å, and one Be atom has moved 1.3 Å away from it. Stiff modes rule the phonons' mean energy, and far softer ones the atoms' motion, so that Huang–Rhys factor can't be trusted. The hole is taken from its band's edge, though by this method it first traps itself in this crystal, by 0.15 eV, which would lower the zero-phonon line by as much. In our tests in GaN, this method's emission peaks were 0.15 to 0.9 eV too low.", "N₂ is taken as no richer than at 1000 K and 1 bar, and all else is at 0 K. With the Fermi level less than 0.57 eV above the valence-band top its energy is below zero, so it would form until it had pushed the Fermi level back.", "The size correction reaches 4.1 eV, so the energy at a charge of +4 and +3 is less sure. Each charge's spin was chosen in PBEsol, at a k-point that splits degenerate levels, so a higher one may be the true one. Only its likeliest places were calculated, so a lower one may have been missed. Only the nearest neighbours are listed, so longer bonds may be left out. HSE06 often makes so wide a gap too narrow, by a few tenths of an eV or, in the widest, by over 2 eV, so levels may lie further from one edge or both than is given, and one just inside the true gap may be missed. The edges' error also passes into the formation energies of charged states, and of those with a shallow or localised carrier."]}, "run_times": {"this_property": ["Our DFT code, r²SCAN single point (16 atoms, 72 k-points): 4 s on 4 vCPUs (AMD EPYC).", "Our DFT code, HSE06 single point with band energies (16 atoms, 54 k-points, bands at 3 k-points): 18 s on 16 vCPUs (AMD EPYC).", "Our DFT code, r²SCAN single point with band energies (16 atoms, 180 k-points, bands at 4 k-points): 16 s on 4 vCPUs (AMD EPYC).", "Our DFT code, r²SCAN DFPT Γ-point phonons, permittivity and Born charges with their ground state (16 atoms, 72 k-points, further k-points of its own for the field's response): 11 s on 16 vCPUs (AMD EPYC).", "pydefect, finite-size charge corrections, 29 runs: 2 to 3 s each on 4 vCPUs (Intel Xeon), summing to 65 s.", "Its runs, timed or not, include those on the perfect crystal, and any on an element, but not those behind its hull of competing phases."]}}